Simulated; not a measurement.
{"formula": "TiAl3", "space_group": "I4/mmm", "property": "vacancy", "of": {"defect": "Ti vacancy", "charge": 0}, "method": {"name": "r²SCAN supercell, relaxed in a fixed cell", "program": "dft", "known_error": "In 25 pure metals the vacancy's energy was 0.3 eV from the measured one on average and up to 1.1 eV off; no alloy or metallic compound was checked, and of magnetic compounds only two oxides, whose O vacancies were 0.3 and 0.9 eV too high."}, "notes": ["It is in a supercell of 64 atoms that repeats every 10.8 Å.", "In the compound the chemical potential of Ti is at most its element's, and wherever it is lower, the vacancy costs less by as much."], "caution": "The crystal's structure or ground state is in some doubt; see the notes after the results.", "structure": {"cell": {"a": 3.824, "c": 8.562}, "sites": [["Ti", "2a", 0, 0, 0], ["Al", "2b", 0, 0, 0.5], ["Al", "4d", 0, 0.5, 0.25]], "relaxed_in": "r²SCAN", "starting_structure": "a calculated one from the Materials Project"}, "values": {"formation_energy_with_its_atom_put_in_its_element_eV": 2.63, "the_same_with_no_atom_moved_eV": 2.9, "element_as": "ω-Ti (space group P6/mmm, lower in r²SCAN than its usual form)", "change_of_net_moment_muB": 0.0}, "ground_state": {"method": "r²SCAN", "program": "dft", "energy_above_hull_meV_per_atom": 9, "magnetic_order": "none"}, "notes_on_the_results": {"notes": ["Relaxing moves the nearest atoms: 12 Al by between 0.14 Å inwards and 0.05 Å outwards.", "A learned potential (PET-OMat) gave DFT its first guess, and found no other low minimum by pushing the atoms around this vacancy.", "The remaining notes are on the crystal's structure and ground state.", "The crystal lies 9 meV per atom above another structure of this formula, in space group I4/mmm too but with its atoms arranged differently."]}, "run_times": {"this_property": ["The learned potential PET-OMat, relaxations of a supercell with a vacancy (63 atoms, 1 defect position): 27 s on 16 vCPUs (Intel Xeon).", "r²SCAN relaxation in a fixed cell, 2 runs (16 k-points, 4 steps): 15 s (63 atoms) and 15 s (64 atoms) on 16 vCPUs (AMD EPYC).", "r²SCAN single point, 4 runs (63 atoms): from 11 s (16 k-points) to 34 s (144 k-points) on 16 vCPUs (AMD EPYC), summing to 84 s.", "r²SCAN single point, 2 runs (4 atoms): 4 s (256 k-points) and 7 s (2,304 k-points) on 4 vCPUs (AMD EPYC).", "Together these used 38 vCPU-minutes.", "Its runs, timed or not, include those on the perfect crystal, but not any shared ones behind its element's energy."]}}